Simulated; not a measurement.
{"formula": "Rb3Y2PuSe6", "space_group": "C2/m", "property": "magnetic ground state among collinear orders", "method": {"name": "r²SCAN+rVV10", "program": "dft", "known_error": "On compounds of Ce, Yb and the actinides in our tests, it told rightly whether a magnet has a net moment or is an antiferromagnet in 29 of 41, and gave moments to 30 of 43 that have no magnetic order."}, "notes": ["The moments are spins alone, and a site's is that within a sphere whose radius is about 0.4 of its atom's shortest bond.", "The values with spin–orbit coupling rest on a further run, with no atom moved and the spins started along c. All the others leave it out. A small change in an actinide's spin doesn't show that the coupling matters little.", "A partly filled 5f shell has several states in r²SCAN, and a calculation can end in one that is up to 0.1 eV per atom above the lowest, with another gap and another ranking of the magnetic orders.", "The moments on plutonium are the spins alone, without the orbital moment, which opposes the spin and is usually as large or larger. The real moments on plutonium, and their order, may be quite different, or they may vanish. With five 5f electrons plutonium's real moment is about 1 μB at most, and with six it is zero, so a larger spin here doesn't mean a larger real moment.", "r²SCAN puts the filled 5f levels of plutonium too high and the empty ones too low, so the real gap may be much wider than r²SCAN's.", "With spin–orbit coupling a gap in r²SCAN+rVV10 is usually too narrow, so it needn't be nearer the real one than the gap without."], "caution": "Some of these results are doubtful; see the notes after them.", "values": {"magnetic_order": "ferromagnetic", "kind_of_order_is_decided_in_this_method": false, "net_moment_μB_per_formula_unit": 5.0, "magnetisation_T": 0.16, "site_moments_μB": {"Pu": 4.83}, "with_spin_orbit": {"sizes_of_spin_moments_μB": {"Pu": 4.65}, "net_spin_moment_μB_per_formula_unit": 4.86}, "without_it_on_the_same_k_points": {"sizes_of_spin_moments_μB": {"Pu": 4.83}, "net_spin_moment_μB_per_formula_unit": 5.0}, "list_of_orders": [{"order": "spins opposed in all of the Pu–Pu pairs at 7.34 Å and none at 8.25 Å", "energy_meV_per_magnetic_atom": -0.8}, {"order": "spins opposed in all of the Pu–Pu pairs at 7.34 Å and all at 8.25 Å", "energy_meV_per_magnetic_atom": -0.5}, {"order": "spins opposed in none of the Pu–Pu pairs at 7.34 Å and all at 8.25 Å", "energy_meV_per_magnetic_atom": -0.3}, {"order": "parallel spins", "energy_meV_per_magnetic_atom": 0}]}, "structure": {"cell": {"a": 7.362, "b": 12.703, "c": 8.254, "beta": 107.27}, "sites": [["Rb", "2a", 0, 0, 0], ["Rb", "4g", 0, 0.3342, 0], ["Y", "4h", 0, 0.1667, 0.5], ["Pu", "2d", 0, 0.5, 0.5], ["Se", "4i", 0.227, 0, 0.6982], ["Se", "8j", 0.2356, 0.3309, 0.6983]], "relaxed_in": "r²SCAN+rVV10", "starting_structure": "a calculated one from the Alexandria database"}, "ground_state": {"method": "r²SCAN+rVV10", "program": "dft", "energy_above_hull_meV_per_atom": 0}, "notes_on_the_results": {"notes": ["By their coarse meshes of k-points, the list's energies can be several meV off.", "The magnetic order is undecided, since the lowest states are too close to rank with confidence. One of them has opposed spins and no net moment, and the values are for another.", "No state is clearly lower than this one, of those found from six collinear starts. The list's distances and energies, per Pu, are from rougher runs with fewer k-points, on the structure relaxed from parallel spins. With the two compared states relaxed and with the full k-points, the best other state (spins opposed in half of the pairs at 7.34 Å and all at 8.25 Å) lies 0.1 meV per Pu lower. That is so slight that parallel spins are shown by convention. The list leaves out further states, from +1.8 up."]}}